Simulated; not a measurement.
{"series": "P on Ga's site in different crystals", "what_changes": "the host, in order of its band gap", "about": "These values are gathered from the members' own records, and the series may have further members that aren't given here. A pair of members is compared in the methods that have both. The methods disagree on it if two put it in opposite orders, each by more than any stated margin, and it's otherwise too close to tell if one is within that margin. Signs are counted likewise. A percentage is null where the mean size is within the margin. Agreement between methods doesn't show that they're right.", "quantities": [{"quantity": "the donor level, at which it stops being positive, in eV below the conduction-band bottom", "methods_and_checks": ["Each member is one guest atom in a supercell at one k-point, corrected for the cell's size, and usually by a larger cell in r²SCAN, which in narrow gaps has four. With VASP its structures were searched for in PBEsol and relaxed in r²SCAN, with rVV10 where that is named. The hybrids HSE06 and DD-RSH-CAM, in our DFT code, start mainly from those and from each other's, and r²SCAN's levels are set against HSE06's band edges, so the three aren't independent. Spin–orbit coupling is left out. Where an element has several sites, members may be on different ones. A value that isn't settled is left out, and the members' own records have further doubts. On 104 measured levels r²SCAN was 14% of the gap off on average, which passed our mark. It missed on 3d metals on a site and in Ge. On 105 measured levels HSE06 was 13% of the gap off on average, which passed our mark. It missed on 3d metals on a site, on interstitials and in Ge. On 98 measured levels DD-RSH-CAM was 16% of the gap off on average, which passed our mark. It missed on 3d metals on a site, on interstitials, in Ge, on single acceptors, on interstitial hydrogen and on 3d metals. The tests of the method as it's run here weren't blind: the calculation, and our rules for which values count, were refined after results on those cases had been seen, though nothing was fitted to them. In earlier blind tests against measurement, all three passed our mark on hydrogen and missed it on single donors, and r²SCAN passed it on 3d metals and missed it on single acceptors. A level in the gap is never negative, so the tally of signs says nothing here."], "members": [{"member": "GaSb (F-43m)", "r²SCAN+rVV10": 0.37, "HSE06": 0.37, "DD-RSH-CAM": 0.56}, {"member": "GaAlSb2 (P-4m2)", "r²SCAN+rVV10": 0.49, "HSE06": 0.49, "DD-RSH-CAM": 0.58}, {"member": "GaAs (F-43m)", "r²SCAN": 0.45, "HSE06": 0.39, "DD-RSH-CAM": 0.6}, {"member": "Ga7AlAs8 (F-43m)", "r²SCAN": 0.52, "HSE06": 0.44, "DD-RSH-CAM": 0.64}, {"member": "Ga3AlAs4 (P-43m)", "r²SCAN": 0.68, "HSE06": 0.6, "DD-RSH-CAM": 0.79}, {"member": "GaAlAs2 (P-4m2)", "r²SCAN": 0.73, "HSE06": 0.78, "DD-RSH-CAM": 0.87}, {"member": "ZnInGaO4 (R3m)", "note": "A hydrogen-like model gives it in each method.", "r²SCAN": 0.03, "HSE06": 0.03, "DD-RSH-CAM": 0.03}, {"member": "GaN (P6_3mc)", "note": "A hydrogen-like model gives it in each method.", "r²SCAN": 0.03, "HSE06": 0.03, "DD-RSH-CAM": 0.03}, {"member": "Ga2O3 (C2/m)", "note": "A hydrogen-like model gives it in each method.", "r²SCAN": 0.03, "HSE06": 0.03, "DD-RSH-CAM": 0.03}, {"member": "Ga2O3 (R-3c)", "note": "It is (+2/0) in DD-RSH-CAM. It isn't settled in r²SCAN and HSE06.", "DD-RSH-CAM": 0.72}, {"member": "GaAl7N8 (Cm)", "note": "It is (+2/0) in each method.", "r²SCAN": 1.2, "HSE06": 1.26, "DD-RSH-CAM": 1.4}], "agreement": {"margin": 0.05, "all methods": {"on_each_member's_sign": {"agree": 7, "disagree": 0, "too_close_to_tell": 3}, "on_each_pair's_order": {"agree": 36, "disagree": 0, "too_close_to_tell": 9}}, "HSE06 against DD-RSH-CAM": {"on_each_member's_sign": {"agree": 7, "disagree": 0, "too_close_to_tell": 3}, "on_each_pair's_order": {"agree": 37, "disagree": 0, "too_close_to_tell": 8}, "mean_difference": -0.111, "mean_absolute_difference_as_percent_of_the_mean_size": 20.1, "mean_absolute_difference_in_changes_between_members_as_percent_of_their_mean_size": 20.6}, "r²SCAN against DD-RSH-CAM": {"on_each_member's_sign": {"agree": 5, "disagree": 0, "too_close_to_tell": 3}, "on_each_pair's_order": {"agree": 23, "disagree": 0, "too_close_to_tell": 5}, "mean_difference": -0.09, "mean_absolute_difference_as_percent_of_the_mean_size": 16.4, "mean_absolute_difference_in_changes_between_members_as_percent_of_their_mean_size": 16.0}, "r²SCAN+rVV10 against DD-RSH-CAM": {"on_each_member's_sign": {"agree": 2, "disagree": 0}, "on_each_pair's_order": {"agree": 0, "disagree": 0, "too_close_to_tell": 1}, "mean_difference": -0.14, "mean_absolute_difference_as_percent_of_the_mean_size": 24.6, "mean_absolute_difference_in_changes_between_members_as_percent_of_their_mean_size": null}}}, {"quantity": "the acceptor level, at which it turns negative, in eV above the valence-band top", "methods_and_checks": ["Each member is one guest atom in a supercell at one k-point, corrected for the cell's size, and usually by a larger cell in r²SCAN, which in narrow gaps has four. With VASP its structures were searched for in PBEsol and relaxed in r²SCAN, with rVV10 where that is named. The hybrids HSE06 and DD-RSH-CAM, in our DFT code, start mainly from those and from each other's, and r²SCAN's levels are set against HSE06's band edges, so the three aren't independent. Spin–orbit coupling is left out. Where an element has several sites, members may be on different ones. A value that isn't settled is left out, and the members' own records have further doubts. On 104 measured levels r²SCAN was 14% of the gap off on average, which passed our mark. It missed on 3d metals on a site and in Ge. On 105 measured levels HSE06 was 13% of the gap off on average, which passed our mark. It missed on 3d metals on a site, on interstitials and in Ge. On 98 measured levels DD-RSH-CAM was 16% of the gap off on average, which passed our mark. It missed on 3d metals on a site, on interstitials, in Ge, on single acceptors, on interstitial hydrogen and on 3d metals. The tests of the method as it's run here weren't blind: the calculation, and our rules for which values count, were refined after results on those cases had been seen, though nothing was fitted to them. In earlier blind tests against measurement, all three passed our mark on hydrogen and missed it on single donors, and r²SCAN passed it on 3d metals and missed it on single acceptors. A level in the gap is never negative, so the tally of signs says nothing here."], "members": [{"member": "GaSb (F-43m)", "note": "None was found in each method."}, {"member": "GaAlSb2 (P-4m2)", "note": "None was found in each method."}, {"member": "GaAs (F-43m)", "note": "None was found in each method."}, {"member": "Ga7AlAs8 (F-43m)", "note": "None was found in each method."}, {"member": "Ga3AlAs4 (P-43m)", "r²SCAN": 1.57, "HSE06": 1.57, "DD-RSH-CAM": 1.64}, {"member": "GaAlAs2 (P-4m2)", "r²SCAN": 1.62, "HSE06": 1.72, "DD-RSH-CAM": 1.78}, {"member": "ZnInGaO4 (R3m)", "note": "None is counted, though there may be one, in each method."}, {"member": "GaN (P6_3mc)", "note": "None is counted, though there may be one, in each method."}, {"member": "Ga2O3 (C2/m)", "note": "None is counted, though there may be one, in each method."}, {"member": "Ga2O3 (R-3c)", "note": "None is counted, though there may be one, in DD-RSH-CAM. It isn't settled in r²SCAN and HSE06."}, {"member": "GaAl7N8 (Cm)", "note": "It is (0/−2) in each method.", "r²SCAN": 4.73, "HSE06": 4.67, "DD-RSH-CAM": 5.27}], "agreement": {"margin": 0.05, "all methods": {"on_each_member's_sign": {"agree": 3, "disagree": 0}, "on_each_pair's_order": {"agree": 2, "disagree": 0, "too_close_to_tell": 1}}, "HSE06 against r²SCAN": {"on_each_member's_sign": {"agree": 3, "disagree": 0}, "on_each_pair's_order": {"agree": 2, "disagree": 0, "too_close_to_tell": 1}, "mean_difference": 0.0133, "mean_absolute_difference_as_percent_of_the_mean_size": 2.0, "mean_absolute_difference_in_changes_between_members_as_percent_of_their_mean_size": 5.1}, "DD-RSH-CAM against r²SCAN": {"on_each_member's_sign": {"agree": 3, "disagree": 0}, "on_each_pair's_order": {"agree": 2, "disagree": 0, "too_close_to_tell": 1}, "mean_difference": 0.257, "mean_absolute_difference_as_percent_of_the_mean_size": 9.7, "mean_absolute_difference_in_changes_between_members_as_percent_of_their_mean_size": 14.9}}}, {"quantity": "formation energy from the elements at 0 K, with the Fermi level in mid-gap, in eV", "methods_and_checks": ["The guest comes from its element at 0 K, and any atom that it replaces returns to its own, so no compound limits their chemical potentials. The Fermi level is in the middle of HSE06's gap, and each method has its own lowest charge there. The elements have r²SCAN's structures and magnetic orders in each method, but for weak moments and moves worth under 0.05 eV, and any change that r²SCAN found in a larger supercell is added in each. Unless it's noted otherwise, the r²SCAN and rev-vdW-DF2 values are VASP's, shifted by our DFT code's difference from it on single points in r²SCAN. The HSE06 value comes from the same code and supercells as its levels, with no dispersion forces. The rev-vdW-DF2 value comes from single points in VASP on r²SCAN's structures and spins, at each charge within 0.5 eV of the lowest in r²SCAN. HSE06's and rev-vdW-DF2's formation energies haven't been checked against measurements."], "members": [{"member": "GaSb (F-43m)", "note": "The charge in mid-gap is +1 in r²SCAN+rVV10, +1 in HSE06, 0 in rev-vdW-DF2.", "r²SCAN+rVV10": 2.14, "HSE06": 2.27, "rev-vdW-DF2": 1.85}, {"member": "GaAlSb2 (P-4m2)", "note": "The charge in mid-gap is +1 in r²SCAN+rVV10, +1 in HSE06, 0 in rev-vdW-DF2.", "r²SCAN+rVV10": 2.06, "HSE06": 2.21, "rev-vdW-DF2": 1.8}, {"member": "GaAs (F-43m)", "r²SCAN": 2.71, "HSE06": 2.72, "rev-vdW-DF2": 2.33}, {"member": "Ga7AlAs8 (F-43m)", "r²SCAN": 2.7, "HSE06": 2.73, "rev-vdW-DF2": 2.28}, {"member": "Ga3AlAs4 (P-43m)", "r²SCAN": 2.73, "HSE06": 2.76, "rev-vdW-DF2": 2.36}, {"member": "GaAlAs2 (P-4m2)", "r²SCAN": 2.72, "HSE06": 2.75, "rev-vdW-DF2": 2.34}, {"member": "ZnInGaO4 (R3m)", "r²SCAN": -0.62, "HSE06": -0.91, "rev-vdW-DF2": -0.78}, {"member": "GaN (P6_3mc)", "r²SCAN": 0.26, "HSE06": 0.13, "rev-vdW-DF2": 0.27}, {"member": "Ga2O3 (C2/m)", "r²SCAN": -1.74, "HSE06": -2.03, "rev-vdW-DF2": -1.62}, {"member": "Ga2O3 (R-3c)", "r²SCAN": -0.06, "HSE06": -0.29, "rev-vdW-DF2": -0.39}, {"member": "GaAl7N8 (Cm)", "r²SCAN": 1.27, "HSE06": 1.22, "rev-vdW-DF2": 1.27}], "agreement": {"margin": 0.1, "all methods": {"on_each_member's_sign": {"agree": 10, "disagree": 0, "too_close_to_tell": 1}, "on_each_pair's_order": {"agree": 48, "disagree": 0, "too_close_to_tell": 7}}, "rev-vdW-DF2 against HSE06": {"on_each_member's_sign": {"agree": 11, "disagree": 0}, "on_each_pair's_order": {"agree": 48, "disagree": 0, "too_close_to_tell": 7}, "mean_difference": -0.168, "mean_absolute_difference_as_percent_of_the_mean_size": 16.5, "mean_absolute_difference_in_changes_between_members_as_percent_of_their_mean_size": 17.4}, "r²SCAN against HSE06": {"on_each_member's_sign": {"agree": 8, "disagree": 0, "too_close_to_tell": 1}, "on_each_pair's_order": {"agree": 30, "disagree": 0, "too_close_to_tell": 6}, "mean_difference": 0.0989, "mean_absolute_difference_as_percent_of_the_mean_size": 7.0, "mean_absolute_difference_in_changes_between_members_as_percent_of_their_mean_size": 7.5}, "r²SCAN+rVV10 against HSE06": {"on_each_member's_sign": {"agree": 2, "disagree": 0}, "on_each_pair's_order": {"agree": 0, "disagree": 0, "too_close_to_tell": 1}, "mean_difference": -0.14, "mean_absolute_difference_as_percent_of_the_mean_size": 6.2, "mean_absolute_difference_in_changes_between_members_as_percent_of_their_mean_size": null}}}]}